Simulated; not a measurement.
{"formula": "KCoMoCl6", "space_group": "C2", "property": "magnetic ground state among collinear orders", "method": {"name": "r²SCAN+U+rVV10 (U = 2.3 eV on Co and 2.7 eV on Mo)", "program": "dft", "known_error": "On oxides and halides with a U in our tests, it told rightly whether a magnet has a net moment or is an antiferromagnet in 158 of 184, missed measured ordered moments by 0.3 μB on average, and gave an order to 10 of 11 that really have none. Its competing phases and elements may have used any of our builds. Put on one zero, their energies agreed within 0.13 meV per atom in nine of ten, but about one magnetic run in fifty ended in another state."}, "notes": ["The moments are spins alone, and a site's is that within a sphere whose radius is about 0.4 of its atom's shortest bond. That holds only a third to three quarters of a 4d or 5d ion's spin.", "The crystal's structure is within 0.1 Å of space group P312.", "With a U, an order of the d orbitals can distort a crystal far more than it really does."], "caution": "Some of these results are doubtful; see the notes after them.", "structure": {"cell": {"a": 6.327, "b": 11.028, "c": 6.84, "beta": 90.1}, "sites": [["K", "2a", 0, 0, 0], ["Co", "2b", 0, 0.6669, 0.5], ["Mo", "2b", 0, 0.3338, 0.5], ["Cl", "4c", 0.1324, 0.5014, 0.706], ["Cl", "4c", 0.1787, 0.8182, 0.7035], ["Cl", "4c", 0.1827, 0.1813, 0.7047]], "relaxed_in": "r²SCAN+U+rVV10 (U = 2.3 eV on Co and 2.7 eV on Mo)", "starting_structure": "a calculated one from the Alexandria database"}, "values": {"magnetic_order": "ferrimagnetic", "kind_of_order_is_decided_in_this_method": true, "net_moment_μB_per_formula_unit": 0.0, "site_moments_μB": {"Co": 2.67, "Mo": -2.15}, "list_of_orders": [{"order": "spins opposed in all of the Co–Mo pairs at 3.67 Å, none of the Co–Co pairs at 6.33 Å and all at 6.84 Å", "energy_meV_per_magnetic_atom": -7.9}, {"order": "the ground state's order (spins opposed in all of the Co–Mo pairs at 3.67 Å, none of the Co–Co pairs at 6.33 Å and none at 6.84 Å)", "energy_meV_per_magnetic_atom": -7.8}, {"order": "spins opposed in 2/3 of the Co–Mo pairs at 3.67 Å, none of the Co–Co pairs at 6.33 Å and all at 6.84 Å", "energy_meV_per_magnetic_atom": -6.0}, {"order": "parallel spins", "energy_meV_per_magnetic_atom": 0}]}, "ground_state": {"method": "r²SCAN+U+rVV10", "program": "dft", "energy_above_hull_meV_per_atom": 13}, "notes_on_the_results": {"notes": ["By their coarse meshes of k-points, the list's energies can be several meV off.", "The crystal's relaxation began in space group P312 with 9 atoms in the primitive cell, and didn't keep that symmetry.", "Spins are opposed in all of the Co–Mo pairs at 3.66 Å.", "This is the lowest state found from 13 collinear starts. The list's distances and energies, per Co or Mo atom, are from rougher runs with fewer k-points, on the structure relaxed from parallel spins. With the two compared states relaxed and with the full k-points, this state lies 8.0 meV per Co or Mo atom below parallel spins. The list leaves out further states, from −5.9 up.", "The electrons with a U may settle in several states, and this is the lowest that a search found in this cell. The orbitals with a U have less symmetry than the starting structure, and the atoms were free to follow. A run that starts from free atoms' orbitals, with high parallel spins, ends instead in a metal. That lies 105 meV per atom above the lowest state that a search of the orbitals finds, with both on a starting guess that a learned potential had relaxed and DFT hadn't.", "The gap in r²SCAN+U+rVV10 may be too narrow, but a U on Mo or W can also open a gap in a crystal that is really a metal."]}}